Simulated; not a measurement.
{"formula": "CsSrCrF6", "space_group": "Imma", "property": "electric field gradients and quadrupole couplings", "method": {"name": "r²SCAN+U (U = 1 eV on Cr)", "program": "dft", "known_error": "In our tests on 74 crystals, none a known magnet or with a U, 83 quadrupole couplings lay typically 10% from the measured ones, but small ones can be far off, and in four salts with nearly degenerate d orbitals Fe's Mössbauer splittings were mostly 1.6 to 3 times too large."}, "notes": ["The gradients are for atoms at rest. Vzz is the tensor's principal value of largest size. A coupling is the size of eQVzz/h, for the isotope's tabulated quadrupole moment Q (Stone, IAEA, INDC(NDS)-0833, 2021). A site's number counts its element's sites in the structure's order.", "The gradients are those of the magnetic state, whose order, uneven filling of the orbitals or slight distortion can give a site a gradient or an asymmetry that the structure's symmetry forbids. Where it makes a site's atoms differ, the largest is given. An NQR line leaves out the hyperfine field of that order, which would split it.", "The remaining notes are on the crystal's structure and ground state.", "In our tests on five chlorides and bromides, the gap in r²SCAN with a U was up to 1.5 eV too narrow. We have tested no fluoride, whose gap may be several eV too narrow.", "r²SCAN+U can choose the wrong magnetic order, or give one to a crystal that really has none."], "structure": {"cell": {"a": 7.473, "b": 8.133, "c": 10.342}, "sites": [["Cs", "4e", 0, 0.25, 0.6001], ["Sr", "4a", 0, 0, 0], ["Cr", "4c", 0.25, 0.25, 0.25], ["F", "4e", 0, 0.25, 0.1983], ["F", "4e", 0, 0.25, 0.8863], ["F", "16j", 0.2234, 0.0846, 0.3782]], "relaxed_in": "r²SCAN+U (U = 1 eV on Cr)", "starting_structure": "a calculated one from the Alexandria database"}, "values": {"sites": {"Cs": {"Vzz_1e21_V_per_m2": 6.07, "asymmetry": 0.49, "isotope": "133Cs", "quadrupole_coupling_size_MHz": 0.504, "highest_NQR_line_MHz": 0.105}, "Sr": {"Vzz_1e21_V_per_m2": 8.8, "asymmetry": 0.8, "isotope": "87Sr", "quadrupole_coupling_size_MHz": 64.9, "highest_NQR_line_MHz": 10.2}, "Cr": {"Vzz_1e21_V_per_m2": 5.63, "asymmetry": 0.01, "Vzz_axis": "towards a neighbouring F", "isotope": "53Cr", "quadrupole_coupling_size_MHz": 20.4, "highest_NQR_line_MHz": 10.2}, "F1": {"Vzz_1e21_V_per_m2": 9.94, "asymmetry": 0.29}, "F2": {"Vzz_1e21_V_per_m2": 0.32, "asymmetry": 0.07}, "F3": {"Vzz_1e21_V_per_m2": 7.71, "asymmetry": 0.21}}}, "ground_state": {"method": "r²SCAN+U", "program": "dft", "energy_above_hull_meV_per_atom": 18, "magnetic_order": "antiferromagnetic"}, "notes_on_the_results": {"notes": ["Among the atoms of Cr, Vzz lies along 2 different directions.", "By Löwdin's projections, Cr's d orbitals hold 4.07 electrons, and dxy + dx²−y² − (dxz + dyz)/2 − dz² is +0.09, with z along the axis of Vzz. These counts move charge from anions to cations, so they compare only between sites with like neighbours, and to about 0.03 electron. A positive imbalance makes Vzz more positive, but uneven p orbitals, which aren't counted, often outweigh it."]}, "run_times": {"this_property": ["r²SCAN+U single point with electric field gradients (18 atoms, 5×5×5 k-mesh, spin-polarised): 45 s on 16 vCPUs (Intel Xeon).", "r²SCAN+U single point (18 atoms, 5×5×5 k-mesh, spin-polarised): 71 s on 16 vCPUs (Intel Xeon).", "Together these used 31 vCPU-minutes."]}}